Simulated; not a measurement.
{"formula": "Sn4Sb3", "space_group": "R-3m", "property": "Mössbauer parameters", "of": {"nucleus": "121Sb"}, "method": {"name": "r²SCAN+rVV10", "program": "dft", "known_error": "In our tests its isomer shifts missed 16 measured ones by 0.5 mm/s on average, and its quadrupole couplings missed 83 measured ones of various elements, three of them Sb's, by 10% in the median."}, "notes": ["The parameters are for atoms at rest. Velocities are for the γ ray of 37.13 keV. The coupling is eQVzz, for the ground level's tabulated quadrupole moment Q of −543 mb (Stone, IAEA, INDC(NDS)-0833, 2021). A site's number counts its element's sites in the structure's order.", "The isomer shift is against InSb, from the density at the nucleus by a straight line that is fitted to the measured shifts of 16 sites. In our tests that line put InSb itself at +0.47 mm/s, and not at zero. How well it ranks similar crystals hasn't been tested.", "Spin–orbit coupling is left out, which can move the gradients at and beside Sn and Sb. In our tests it moved some heavy elements' by next to nothing, and Bi's in Bi₂Se₃ by over half."], "caution": "Some of these results are doubtful; see the notes after them.", "values": {"sites": {"Sb1": {"isomer_shift_mm_per_s": -0.73, "quadrupole_coupling_mm_per_s": -0.63, "Vzz_1e21_V_per_m2": 1.43, "asymmetry": 0, "Vzz_axis": "along c"}, "Sb2": {"isomer_shift_mm_per_s": -0.98, "quadrupole_coupling_mm_per_s": -0.25, "Vzz_1e21_V_per_m2": 0.58, "asymmetry": 0, "Vzz_axis": "along c"}}, "mean_isomer_shift_mm_per_s": -0.9}, "structure": {"cell": {"a": 4.333, "c": 37.492}, "sites": [["Sn", "6c", 0, 0, 0.1394], ["Sn", "6c", 0, 0, 0.2875], ["Sb", "3a", 0, 0, 0], ["Sb", "6c", 0, 0, 0.4307]], "relaxed_in": "r²SCAN+rVV10", "starting_structure": "a calculated one from the Alexandria database"}, "ground_state": {"method": "r²SCAN+rVV10", "program": "dft", "energy_above_hull_meV_per_atom": 6, "magnetic_order": "none"}, "notes_on_the_results": {"notes": ["At Sb1, a coarser mesh of k-points changes the quadrupole coupling by 0.10 mm/s.", "At Sb2, a coarser mesh of k-points changes the quadrupole coupling by 0.05 mm/s.", "By Löwdin's projections, Sb1's valence shell holds 1.63 s and 3.42 p electrons, of which the p orbital along the axis of Vzz holds 1.13 electrons, and the two across it 1.14 each on average; Sb2's valence shell holds 1.64 s and 3.37 p electrons, of which the p orbital along the axis of Vzz holds 1.13 electrons, and the two across it 1.12 each on average. These counts move charge from anions to cations, so they compare only between sites with like neighbours, and to about 0.03 electron. In our tests an imbalance of under 0.2 electron followed the gradient poorly. In a few test crystals an s electron was worth about −19 mm/s of shift, and a p electron +1."]}, "run_times": {"this_property": ["r²SCAN+rVV10 single point with electric field gradients, 2 runs (7 atoms): 8 s (1,024 k-points) and 12 s (2,000 k-points) on 16 vCPUs (AMD EPYC).", "r²SCAN+rVV10 single point (7 atoms, 432 k-points): 21 s on 4 vCPUs (AMD EPYC).", "Together these used 6.7 vCPU-minutes."]}}